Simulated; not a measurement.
{"series": "added HCl, on bare Ge(100), with buckled dimers (p(2×2))", "what_changes": "the coverage", "about": "These values are gathered from the members' own records, and the series may have further members that aren't given here. A pair of members is compared in the methods that have both. The methods disagree on it if two put it in opposite orders, each by more than any stated margin, and it's otherwise too close to tell if one is within that margin. Signs are counted likewise. A percentage is null where the mean size is within the margin. Agreement between methods doesn't show that they're right.", "quantities": [{"quantity": "the mean energy of HCl(g) → HCl(surface, split or whole), in eV", "methods_and_checks": ["r²SCAN+rVV10, on the lowest structures that a search on learned potentials and DFT's relaxations found. A mean or a change counts from the starting surface. RPBE, rev-vdW-DF2 and HSE06 are single points on the r²SCAN+rVV10 structures and lattice, and of those only rev-vdW-DF2 has dispersion. The cell keeps the untreated lattice, so a modified layer can be strained. Energies have no zero-point, thermal or spin–orbit terms, and none is a barrier. Against measurements, r²SCAN+rVV10 overbound atoms on metals by a mean 12% of their bonds (28% for halogens), where RPBE erred by 5%, and its shifts of levels were off by 38%. Both missed our marks. No binding energy was checked on a semiconductor."], "members": [{"member": "0.8 per nm², or 1/8 for each (1×1) cell of the unreconstructed face", "note": "The added atoms lie on the surface, and break none of its back bonds. Still whole: 0 of the 1 HCl.", "r²SCAN+rVV10": -1.95, "RPBE": -1.32, "rev-vdW-DF2": -1.61, "HSE06": -1.75}, {"member": "1.6 per nm², or 1/4 for each (1×1) cell of the unreconstructed face", "note": "The added atoms lie on the surface, and break none of its back bonds. Still whole: 0 of the 2 HCl.", "r²SCAN+rVV10": -1.97, "RPBE": -1.3, "rev-vdW-DF2": -1.59, "HSE06": -1.77}, {"member": "3.1 per nm², or 1/2 for each (1×1) cell of the unreconstructed face", "note": "The added atoms lie on the surface, and break none of its back bonds. Still whole: 0 of the 4 HCl.", "r²SCAN+rVV10": -2.0, "RPBE": -1.3, "rev-vdW-DF2": -1.6, "HSE06": -1.79}, {"member": "4.7 per nm², or 3/4 for each (1×1) cell of the unreconstructed face", "note": "Back bonds broken in the cell: 2. Added atoms that lie beneath a neighbour: 0. Atoms other than H, N, O, S and halogens that lie over 1.2 Å from the starting places that they best match: 2 Ge (up to 1.6 Å). Still whole: 0 of the 6 HCl.", "r²SCAN+rVV10": -1.5, "RPBE": -0.81, "rev-vdW-DF2": -1.2, "HSE06": -1.24}, {"member": "6.3 per nm², or 1 for each (1×1) cell of the unreconstructed face", "note": "Back bonds broken in the cell: 6. Added atoms that lie beneath a neighbour: 0. Atoms other than H, N, O, S and halogens that lie over 1.2 Å from the starting places that they best match: 2 Ge (up to 4.8 Å; 2 lifted by over 1.5 Å, and at most 2.8). Still whole: 0 of the 8 HCl. New bonds among the surface's own atoms: 2 Ge–Ge.", "r²SCAN+rVV10": -1.23, "RPBE": -0.66, "rev-vdW-DF2": -1.0, "HSE06": -1.0}], "agreement": {"margin": 0.03, "all methods": {"on_each_member's_sign": {"agree": 5, "disagree": 0}, "on_each_pair's_order": {"agree": 7, "disagree": 0, "too_close_to_tell": 3}}, "RPBE against r²SCAN+rVV10": {"on_each_member's_sign": {"agree": 5, "disagree": 0}, "on_each_pair's_order": {"agree": 7, "disagree": 0, "too_close_to_tell": 3}, "mean_difference": 0.652, "mean_absolute_difference_as_percent_of_the_mean_size": 37.7, "mean_absolute_difference_in_changes_between_members_as_percent_of_their_mean_size": 15.9}, "rev-vdW-DF2 against r²SCAN+rVV10": {"on_each_member's_sign": {"agree": 5, "disagree": 0}, "on_each_pair's_order": {"agree": 7, "disagree": 0, "too_close_to_tell": 3}, "mean_difference": 0.33, "mean_absolute_difference_as_percent_of_the_mean_size": 19.1, "mean_absolute_difference_in_changes_between_members_as_percent_of_their_mean_size": 20.9}, "HSE06 against r²SCAN+rVV10": {"on_each_member's_sign": {"agree": 5, "disagree": 0}, "on_each_pair's_order": {"agree": 8, "disagree": 0, "too_close_to_tell": 2}, "mean_difference": 0.22, "mean_absolute_difference_as_percent_of_the_mean_size": 12.7, "mean_absolute_difference_in_changes_between_members_as_percent_of_their_mean_size": 7.5}}}, {"quantity": "the rise of the vacuum level over the slab's inside, in eV", "methods_and_checks": [{"for": ["0.8 per nm², or 1/8 for each (1×1) cell of the unreconstructed face", "1.6 per nm², or 1/4 for each (1×1) cell of the unreconstructed face", "3.1 per nm², or 1/2 for each (1×1) cell of the unreconstructed face"], "about": "r²SCAN+rVV10, on the lowest structures that a search on learned potentials and DFT's relaxations found. A mean or a change counts from the starting surface. RPBE, rev-vdW-DF2 and HSE06 are single points on the r²SCAN+rVV10 structures and lattice, and of those only rev-vdW-DF2 has dispersion. The cell keeps the untreated lattice, so a modified layer can be strained. Energies have no zero-point, thermal or spin–orbit terms, and none is a barrier. Against measurements, r²SCAN+rVV10 overbound atoms on metals by a mean 12% of their bonds (28% for halogens), where RPBE erred by 5%, and its shifts of levels were off by 38%. Both missed our marks. No binding energy was checked on a semiconductor."}, {"for": ["4.7 per nm², or 3/4 for each (1×1) cell of the unreconstructed face", "6.3 per nm², or 1 for each (1×1) cell of the unreconstructed face"], "about": "r²SCAN+rVV10, on the lowest structures that a search on learned potentials and DFT's relaxations found. A mean or a change counts from the starting surface. RPBE, rev-vdW-DF2 and HSE06 are single points on the r²SCAN+rVV10 structures and lattice, and of those only rev-vdW-DF2 has dispersion. The cell keeps the untreated lattice, so a modified layer can be strained. Energies have no zero-point, thermal or spin–orbit terms, and none is a barrier. Against measurements, r²SCAN+rVV10 overbound atoms on metals by a mean 12% of their bonds (28% for halogens), where RPBE erred by 5%, and its shifts of levels were off by 38%. Both missed our marks. No binding energy was checked on a semiconductor. A rebuilt layer's shift of levels depends on the structure that its search ended in, which all the methods share. In 76 such layers a second search moved it by a mean 22% (0.24 eV) in r²SCAN+rVV10, and by up to 2 eV, with a change of sign. It moved 78 plain overlayers' shifts by a mean 4%, and seven of those by 0.05 to 0.5 eV."}], "members": [{"member": "0.8 per nm², or 1/8 for each (1×1) cell of the unreconstructed face", "r²SCAN+rVV10": 0.25, "RPBE": 0.27, "rev-vdW-DF2": 0.28, "HSE06": 0.28}, {"member": "1.6 per nm², or 1/4 for each (1×1) cell of the unreconstructed face", "r²SCAN+rVV10": 0.5, "RPBE": 0.55, "rev-vdW-DF2": 0.55, "HSE06": 0.56}, {"member": "3.1 per nm², or 1/2 for each (1×1) cell of the unreconstructed face", "r²SCAN+rVV10": 0.84, "RPBE": 0.93, "rev-vdW-DF2": 0.92, "HSE06": 0.95}, {"member": "4.7 per nm², or 3/4 for each (1×1) cell of the unreconstructed face", "r²SCAN+rVV10": 0.99, "RPBE": 1.06, "rev-vdW-DF2": 1.06, "HSE06": 1.11}, {"member": "6.3 per nm², or 1 for each (1×1) cell of the unreconstructed face", "r²SCAN+rVV10": 1.0, "RPBE": 1.07, "rev-vdW-DF2": 1.07, "HSE06": 1.12}], "agreement": {"margin": 0.03, "all methods": {"on_each_member's_sign": {"agree": 5, "disagree": 0}, "on_each_pair's_order": {"agree": 9, "disagree": 0, "too_close_to_tell": 1}}, "RPBE against r²SCAN+rVV10": {"on_each_member's_sign": {"agree": 5, "disagree": 0}, "on_each_pair's_order": {"agree": 9, "disagree": 0, "too_close_to_tell": 1}, "mean_difference": 0.06, "mean_absolute_difference_as_percent_of_the_mean_size": 8.4, "mean_absolute_difference_in_changes_between_members_as_percent_of_their_mean_size": 8.0}, "rev-vdW-DF2 against r²SCAN+rVV10": {"on_each_member's_sign": {"agree": 5, "disagree": 0}, "on_each_pair's_order": {"agree": 9, "disagree": 0, "too_close_to_tell": 1}, "mean_difference": 0.06, "mean_absolute_difference_as_percent_of_the_mean_size": 8.4, "mean_absolute_difference_in_changes_between_members_as_percent_of_their_mean_size": 6.0}, "HSE06 against r²SCAN+rVV10": {"on_each_member's_sign": {"agree": 5, "disagree": 0}, "on_each_pair's_order": {"agree": 9, "disagree": 0, "too_close_to_tell": 1}, "mean_difference": 0.088, "mean_absolute_difference_as_percent_of_the_mean_size": 12.3, "mean_absolute_difference_in_changes_between_members_as_percent_of_their_mean_size": 12.1}}}, {"quantity": "the energy to take off GeCl(g), in eV", "methods_and_checks": ["r²SCAN+rVV10. Each value is one local removal from the lowest structure that a search found, with ligands from within 5 Å. What stays behind was only relaxed, so a value is an upper bound, and can jump by several eV between members with the atom that was within reach and how well its hole heals. All the methods share those structures, so their agreement doesn't make such a jump a trend in etching. None has been checked against a measurement. RPBE, rev-vdW-DF2 and HSE06 are single points on the r²SCAN+rVV10 structures and lattice, and of those only rev-vdW-DF2 has dispersion. The cell keeps the untreated lattice, so a modified layer can be strained. Energies have no zero-point, thermal or spin–orbit terms, and none is a barrier."], "members": [{"member": "0.8 per nm², or 1/8 for each (1×1) cell of the unreconstructed face", "note": "Bonds cut: 3 Ge–Ge and 1 Ge–Cl. It had none of its 1 ligand, and took 1 from other atoms. Its own record lists a doubt.", "r²SCAN+rVV10": 4.54, "RPBE": 3.34, "rev-vdW-DF2": 3.85, "HSE06": 4.31}, {"member": "1.6 per nm², or 1/4 for each (1×1) cell of the unreconstructed face", "note": "Bonds cut: 3 Ge–Ge and 1 Ge–Cl. It had none of its 1 ligand, and took 1 from other atoms. Its own record lists a doubt.", "r²SCAN+rVV10": 4.64, "RPBE": 3.34, "rev-vdW-DF2": 3.89, "HSE06": 4.36}, {"member": "3.1 per nm², or 1/2 for each (1×1) cell of the unreconstructed face", "note": "Bonds cut: 3 Ge–Ge. It had 1 of its 1 ligand already.", "r²SCAN+rVV10": 5.08, "RPBE": 3.68, "rev-vdW-DF2": 4.34, "HSE06": 4.83}], "agreement": {"margin": 0.03, "all methods": {"on_each_member's_sign": {"agree": 3, "disagree": 0}, "on_each_pair's_order": {"agree": 2, "disagree": 0, "too_close_to_tell": 1}}, "RPBE against r²SCAN+rVV10": {"on_each_member's_sign": {"agree": 3, "disagree": 0}, "on_each_pair's_order": {"agree": 2, "disagree": 0, "too_close_to_tell": 1}, "mean_difference": -1.3, "mean_absolute_difference_as_percent_of_the_mean_size": 27.3, "mean_absolute_difference_in_changes_between_members_as_percent_of_their_mean_size": 37.0}, "rev-vdW-DF2 against r²SCAN+rVV10": {"on_each_member's_sign": {"agree": 3, "disagree": 0}, "on_each_pair's_order": {"agree": 3, "disagree": 0}, "mean_difference": -0.727, "mean_absolute_difference_as_percent_of_the_mean_size": 15.3, "mean_absolute_difference_in_changes_between_members_as_percent_of_their_mean_size": 11.1}, "HSE06 against r²SCAN+rVV10": {"on_each_member's_sign": {"agree": 3, "disagree": 0}, "on_each_pair's_order": {"agree": 3, "disagree": 0}, "mean_difference": -0.253, "mean_absolute_difference_as_percent_of_the_mean_size": 5.3, "mean_absolute_difference_in_changes_between_members_as_percent_of_their_mean_size": 9.3}}}, {"quantity": "the energy to take off GeCl₂(g), in eV", "methods_and_checks": ["r²SCAN+rVV10. Each value is one local removal from the lowest structure that a search found, with ligands from within 5 Å. What stays behind was only relaxed, so a value is an upper bound, and can jump by several eV between members with the atom that was within reach and how well its hole heals. All the methods share those structures, so their agreement doesn't make such a jump a trend in etching. None has been checked against a measurement. RPBE, rev-vdW-DF2 and HSE06 are single points on the r²SCAN+rVV10 structures and lattice, and of those only rev-vdW-DF2 has dispersion. The cell keeps the untreated lattice, so a modified layer can be strained. Energies have no zero-point, thermal or spin–orbit terms, and none is a barrier."], "members": [{"member": "1.6 per nm², or 1/4 for each (1×1) cell of the unreconstructed face", "note": "Bonds cut: 3 Ge–Ge, 1 Ge–H and 2 Ge–Cl. It had none of its 2 ligands, and took 2 from other atoms. With the rest in its lowest known form it would be 3.84 eV in r²SCAN+rVV10.", "r²SCAN+rVV10": 3.96, "RPBE": 2.45, "rev-vdW-DF2": 3.07, "HSE06": 3.57}, {"member": "3.1 per nm², or 1/2 for each (1×1) cell of the unreconstructed face", "note": "Bonds cut: 3 Ge–Ge, 1 Ge–H and 2 Ge–Cl. It had none of its 2 ligands, and took 2 from other atoms. With the rest in its lowest known form it would be 4.16 eV in r²SCAN+rVV10. Its own record lists a doubt.", "r²SCAN+rVV10": 4.43, "RPBE": 2.96, "rev-vdW-DF2": 3.63, "HSE06": 4.07}, {"member": "4.7 per nm², or 3/4 for each (1×1) cell of the unreconstructed face", "note": "Bonds cut: 2 Ge–Ge. It had 2 of its 2 ligands already.", "r²SCAN+rVV10": 2.49, "RPBE": 0.59, "rev-vdW-DF2": 1.72, "HSE06": 1.88}, {"member": "6.3 per nm², or 1 for each (1×1) cell of the unreconstructed face", "note": "Bonds cut: 2 Ge–H, 1 Ge–Ge and 1 Ge–Cl. It had 1 of its 2 ligands, and took 1 from other atoms. With the rest in its lowest known form it would be 1.41 eV in r²SCAN+rVV10.", "r²SCAN+rVV10": 1.84, "RPBE": 0.73, "rev-vdW-DF2": 1.3, "HSE06": 1.44}], "agreement": {"margin": 0.03, "all methods": {"on_each_member's_sign": {"agree": 4, "disagree": 0}, "on_each_pair's_order": {"agree": 5, "disagree": 1}}, "RPBE against r²SCAN+rVV10": {"on_each_member's_sign": {"agree": 4, "disagree": 0}, "on_each_pair's_order": {"agree": 5, "disagree": 1}, "mean_difference": -1.5, "mean_absolute_difference_as_percent_of_the_mean_size": 47.1, "mean_absolute_difference_in_changes_between_members_as_percent_of_their_mean_size": 26.1}, "rev-vdW-DF2 against r²SCAN+rVV10": {"on_each_member's_sign": {"agree": 4, "disagree": 0}, "on_each_pair's_order": {"agree": 6, "disagree": 0}, "mean_difference": -0.75, "mean_absolute_difference_as_percent_of_the_mean_size": 23.6, "mean_absolute_difference_in_changes_between_members_as_percent_of_their_mean_size": 11.7}, "HSE06 against r²SCAN+rVV10": {"on_each_member's_sign": {"agree": 4, "disagree": 0}, "on_each_pair's_order": {"agree": 6, "disagree": 0}, "mean_difference": -0.44, "mean_absolute_difference_as_percent_of_the_mean_size": 13.8, "mean_absolute_difference_in_changes_between_members_as_percent_of_their_mean_size": 8.2}}}, {"quantity": "the energy to take off GeCl₄(g), in eV", "methods_and_checks": ["r²SCAN+rVV10. Each value is one local removal from the lowest structure that a search found, with ligands from within 5 Å. What stays behind was only relaxed, so a value is an upper bound, and can jump by several eV between members with the atom that was within reach and how well its hole heals. All the methods share those structures, so their agreement doesn't make such a jump a trend in etching. None has been checked against a measurement. RPBE, rev-vdW-DF2 and HSE06 are single points on the r²SCAN+rVV10 structures and lattice, and of those only rev-vdW-DF2 has dispersion. The cell keeps the untreated lattice, so a modified layer can be strained. Energies have no zero-point, thermal or spin–orbit terms, and none is a barrier."], "members": [{"member": "4.7 per nm², or 3/4 for each (1×1) cell of the unreconstructed face", "note": "Bonds cut: 4 Ge–Cl, 2 Ge–Ge and 2 Ge–H. It had none of its 4 ligands, and took 4 from other atoms.", "r²SCAN+rVV10": 3.64, "RPBE": 1.84, "rev-vdW-DF2": 3.04, "HSE06": 2.9}, {"member": "6.3 per nm², or 1 for each (1×1) cell of the unreconstructed face", "note": "Bonds cut: 2 Ge–H, 1 Ge–Ge and 3 Ge–Cl. It had 1 of its 4 ligands, and took 3 from other atoms. With the rest in its lowest known form it would be 2.81 eV in r²SCAN+rVV10.", "r²SCAN+rVV10": 3.63, "RPBE": 2.26, "rev-vdW-DF2": 3.28, "HSE06": 3.06}], "agreement": {"margin": 0.03, "all methods": {"on_each_member's_sign": {"agree": 2, "disagree": 0}, "on_each_pair's_order": {"agree": 0, "disagree": 0, "too_close_to_tell": 1}}, "RPBE against r²SCAN+rVV10": {"on_each_member's_sign": {"agree": 2, "disagree": 0}, "on_each_pair's_order": {"agree": 0, "disagree": 0, "too_close_to_tell": 1}, "mean_difference": -1.58, "mean_absolute_difference_as_percent_of_the_mean_size": 43.6, "mean_absolute_difference_in_changes_between_members_as_percent_of_their_mean_size": null}, "rev-vdW-DF2 against r²SCAN+rVV10": {"on_each_member's_sign": {"agree": 2, "disagree": 0}, "on_each_pair's_order": {"agree": 0, "disagree": 0, "too_close_to_tell": 1}, "mean_difference": -0.475, "mean_absolute_difference_as_percent_of_the_mean_size": 13.1, "mean_absolute_difference_in_changes_between_members_as_percent_of_their_mean_size": null}, "HSE06 against r²SCAN+rVV10": {"on_each_member's_sign": {"agree": 2, "disagree": 0}, "on_each_pair's_order": {"agree": 0, "disagree": 0, "too_close_to_tell": 1}, "mean_difference": -0.655, "mean_absolute_difference_as_percent_of_the_mean_size": 18.0, "mean_absolute_difference_in_changes_between_members_as_percent_of_their_mean_size": null}}}]}